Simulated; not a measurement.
{"formula": "C13H15F5OZn", "space_group": "P-1", "property": "effective masses", "method": {"name": "r²SCAN+rVV10 without spin–orbit coupling or phonons, as the bare bands' conductivity masses, averaged over each edge's carriers at 300 K", "program": "The DFT code and BoltzTraP2 26.3.1"}, "notes": ["A carrier's mass is the harmonic mean over directions.", "The distance to the next band is the least at one k-point, among the states within 0.1 eV of the edge.", "A density-of-states mass gives the effective density of states at 300 K, and can lie under the conductivity mass where a band isn't parabolic.", "Values are capped at 50 mₑ. A heavier mass is only rough, and the interpolation's noise can make it far too light.", "Coordinates of k are in the reciprocal axes of the conventional cell.", "The remaining notes are on the crystal's structure and ground state.", "In a crystal of molecules, the gap in r²SCAN+rVV10 was typically 35 to 45% narrower than by G₀W₀ in our tests."], "values": {"electron_mass_mₑ": 8.9, "electron_masses_by_direction_mₑ": {"at 5° from a": 5.2, "at 14° from the normal to the ac plane": 8.6, "at 12° from the normal to the ab plane": 33}, "electron_density_of_states_mass_mₑ": 6.3, "effective_density_of_conduction_states_at_300_K_per_cm3": 3.9e+20, "conduction_bottom_at": "zone-boundary point k = (0, 0.5, 0)", "distance_to_the_next_conduction_band_eV": 0.08, "hole_mass_mₑ": "over 50", "hole_masses_by_direction_mₑ": {"along a": 24, "at 6° from [01−1]": "over 50", "at 23° from [011]": "over 50"}, "hole_density_of_states_mass_mₑ": 17, "effective_density_of_valence_states_at_300_K_per_cm3": 1.8e+21, "valence_top_at": "zone-boundary point k = (0.5, 0, −0.5)", "distance_to_the_next_valence_band_eV": 0.04}, "structure": {"cell": {"a": 7.581, "b": 9.269, "c": 10.746, "alpha": 112.14, "beta": 100.63, "gamma": 99.38}, "sites": [["Zn", "2i", 0.0629, 0.161, 0.1121], ["H", "2i", 0.028, 0.1833, 0.6856], ["H", "2i", 0.0978, 0.72, 0.0456], ["H", "2i", 0.0549, 0.4082, 0.9116], ["H", "2i", 0.1807, 0.6717, 0.1844], ["H", "2i", 0.1564, 0.0951, 0.3751], ["H", "2i", 0.1758, 0.0066, 0.7524], ["H", "2i", 0.2499, 0.0162, 0.2312], ["H", "2i", 0.2965, 0.9593, 0.3693], ["H", "2i", 0.2992, 0.3338, 0.9992], ["H", "2i", 0.2874, 0.3797, 0.7843], ["H", "2i", 0.4462, 0.1235, 0.0339], ["H", "2i", 0.3959, 0.2228, 0.7192], ["H", "2i", 0.3926, 0.7229, 0.9749], ["H", "2i", 0.4803, 0.5979, 0.133], ["H", "2i", 0.5157, 0.0883, 0.8789], ["C", "2i", -0.0163, 0.154, 0.7665], ["C", "2i", 0.0199, 0.4573, 0.3154], ["C", "2i", 0.0609, 0.6989, 0.1325], ["C", "2i", 0.0761, 0.6111, 0.4225], ["C", "2i", 0.1426, 0.3743, 0.2593], ["C", "2i", 0.1466, 0.1058, 0.8354], ["C", "2i", 0.1882, 0.9873, 0.3064], ["C", "2i", 0.2643, 0.6866, 0.4767], ["C", "2i", 0.3287, 0.4538, 0.3167], ["C", "2i", 0.3259, 0.2408, 0.9099], ["C", "2i", 0.3921, 0.6077, 0.4235], ["C", "2i", 0.3839, 0.3159, 0.8147], ["C", "2i", 0.4826, 0.1786, 0.9657], ["O", "2i", 0.0958, 0.0447, 0.9312], ["F", "2i", 0.0468, 0.3123, 0.5258], ["F", "2i", 0.1639, 0.6126, 0.7332], ["F", "2i", 0.3222, 0.8342, 0.5799], ["F", "2i", 0.427, 0.3201, 0.5233], ["F", "2i", 0.4578, 0.38, 0.2707]], "relaxed_in": "r²SCAN+rVV10", "starting_structure": "a measured one from the Crystallography Open Database"}, "ground_state": {"method": "r²SCAN+rVV10", "program": "dft", "energy_above_hull_meV_per_atom": 272, "magnetic_order": "none"}, "notes_on_the_results": {"notes": ["Holes, whose edge lies at the zone-boundary point k = (0.5, 0, −0.5): 24.4 mₑ along a, 270 at 6° from [01−1] and 3700 at 23° from [011], with a harmonic mean of 67. Their density-of-states mass, with all bands and valleys, is 17.1 mₑ. At the edge's own wavevector, the next band lies 0.18 eV lower. Among the states within 0.1 eV of the edge, that vertical distance falls to about 0.04 eV.", "The remaining notes are on the crystal's structure and ground state.", "Its volume ends 8% smaller than in the measured structure from which it began. The calculation leaves out thermal and zero-point expansion."], "on_the_method": {"known_error": "We have no test on crystals of molecules or on bands as narrow as its electrons' and holes', whose masses depend strongly on the functional, and whose real carriers often hop as small polarons."}}, "run_times": {"this_property": ["r²SCAN+rVV10 single point with band energies, 4 runs (70 atoms, 18 k-points): from 14 s (bands at 50 k-points) to 70 s (bands at 320 k-points) on 16 vCPUs, summing to 3.0 min.", "BoltzTraP2, band interpolation and Boltzmann transport (70 atoms, 9 bands, 261 irreducible k-points): 3 s on 4 vCPUs (AMD EPYC).", "Together these used 48 vCPU-minutes."]}}